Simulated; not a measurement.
{"material": "amorphous Hf₀.₆Ge₀.₄O₂ on 4H-SiC", "family": "amorphous insulators on GaN and silicon carbide", "design": {"channel": "4H-SiC", "host": "Hf", "guest": "Ge", "share": 0.4, "nitrogen": 0}, "what": "one cell of amorphous Hf₀.₆Ge₀.₄O₂", "formula": "Hf21Ge14O70", "method": "Quenched from the melt with the learned potential PET-MAD, which also gave the vibrations, and relaxed with its cell in r²SCAN (our DFT code). The gap with vibrations is from one snapshot, so its difference from the gap at rest is noisy. A gap is at Γ. It passes over one filled level for every 20 anions, and up to as many empty ones that are spread over fewer than ten atoms. The optical permittivity is from r²SCAN in VASP.", "check_against_measurements": {"summary": "Barriers for holes were compared with 18 photoemission values from three groups, mostly of simple oxides on GaN. A change of insulator within one group's values was 0.63 eV off, against 1.03 eV for predicting no change, but among the metal oxides alone it was hardly better than predicting no change. Barriers for electrons failed the same check (1.6 eV off, no better than no change), and oxynitrides, the interface's own dipole and the other properties are unchecked.", "properties": {"barrier for holes": {"bar": "missed, with an error in a change of 0.63 eV, where 0.5 was allowed and predicting no change gives 1.03", "least_change_taken_as_resolved": "0.65 eV"}}, "failed": {"barrier for electrons": "an error in a change of 1.63 eV, against a bar of 0.50 and 1.60 for predicting no change"}}, "known_limit": "Against 12 measured cases on GaN and SiC, ten of this method's conduction edges were within about 0.8 eV, as often high as low. MgO's was about 3 eV too low, and that of an oxide of Al and Ti 1.5 eV too high. So a change in the barrier for electrons between insulators was no better than predicting none.", "caveats": ["By our own rule, a cell is partly crystallised if its cations' strongest Bragg peak is over half a perfect crystal's. Glassy ones have 0.15 to 0.4 of it, and some lie between.", "The hybrid's gaps of these glasses can miss those of real films by about 2 eV either way. Silica's is 9.9 eV against a measured 8.9 (Afanas'ev and Stesmans, 2000), and MgO's barriers on GaN are 2.3 eV for holes and 0.1 for electrons, against a measured 1.2 and 2.8 (Supardan and colleagues, 2019)."], "quench_ps": 13.8, "partly_crystallised": false, "density_g_cm3": 5.797, "optical_permittivity_zz": 2.993, "gap_ev": {"r2scan": 4.368, "hse06": 5.464, "dielectric_dependent_pbe0": 7.058, "dielectric_dependent_pbe0_with_vibrations": 6.716}, "cations": {"Ge": {"anions_around": 4.214, "median_bond_angstrom": 1.76}, "Hf": {"anions_around": 6.0, "median_bond_angstrom": 2.093}}, "largest_force_left_ev_angstrom": 0.041, "structure_from_learned_potential": {"lattice_angstrom": [[11.925, 0.0, 0.0], [0.0, 11.925, 0.0], [0.0, 0.0, 11.925]], "sites_fractional": [["O", 0.5369, 0.8526, 0.5768], ["O", 0.1998, 0.8231, 0.1964], ["O", 0.9011, 0.5817, 0.7648], ["O", 0.8715, 0.1249, 0.4893], ["O", 0.0701, 0.1373, 0.3891], ["O", 0.3112, 0.161, 0.1312], ["O", 0.9029, 0.8011, 0.7668], ["Hf", 0.2869, 0.7627, 0.8083], ["Hf", 0.2595, 0.678, 0.1144], ["O", 0.7493, 0.2031, 0.6717], ["Hf", 0.3783, 0.5076, 0.7425], ["O", 0.689, 0.0312, 0.3398], ["O", 0.3308, 0.7048, 0.45], ["Hf", 0.9182, 0.5294, 0.5983], ["Hf", 0.0922, 0.4389, 0.1445], ["O", 0.1813, 0.3412, 0.9915], ["Ge", 0.7457, 0.2102, 0.8163], ["O", 0.7578, 0.9712, 0.6937], ["O", 0.9829, 0.4865, 0.2657], ["O", 0.1472, 0.8819, 0.3972], ["Ge", 0.8263, 0.0946, 0.3475], ["Ge", 0.1896, 0.1044, 0.0729], ["Hf", 0.7723, 0.6924, 0.8232], ["O", 0.366, 0.6945, 0.2408], ["O", 0.5388, 0.466, 0.6865], ["O", 0.2767, 0.3789, 0.743], ["Hf", 0.0441, 0.8939, 0.2302], ["O", 0.1302, 0.6142, 0.4081], ["O", 0.9194, 0.69, 0.9512], ["O", 0.6867, 0.5537, 0.8586], ["Ge", 0.1925, 0.8991, 0.5384], ["O", 0.2644, 0.5006, 0.1157], ["O", 0.9759, 0.4229, 0.0216], ["O", 0.9536, 0.9323, 0.5673], ["Hf", 0.8016, 0.2931, 0.5371], ["O", 0.535, 0.9777, 0.7701], ["Ge", 0.3172, 0.2046, 0.5081], ["O", 0.1437, 0.0167, 0.617], ["O", 0.7449, 0.2274, 0.3761], ["Ge", 0.8962, 0.9308, 0.7013], ["O", 0.9181, 0.6749, 0.5237], ["O", 0.4798, 0.5159, 0.3532], ["O", 0.1533, 0.5696, 0.9429], ["Hf", 0.9859, 0.8408, 0.9197], ["Hf", 0.129, 0.3461, 0.6787], ["Ge", 0.4528, 0.6568, 0.3766], ["Ge", 0.3734, 0.1168, 0.2578], ["O", 0.1757, 0.7751, 0.6122], ["O", 0.0604, 0.1682, 0.0464], ["O", 0.1205, 0.186, 0.7919], ["Hf", 0.0325, 0.1323, 0.542], ["O", 0.3909, 0.9716, 0.2593], ["Hf", 0.603, 0.91, 0.4253], ["Hf", 0.164, 0.0184, 0.7975], ["O", 0.6532, 0.3226, 0.8446], ["O", 0.7383, 0.8263, 0.4518], ["O", 0.5, 0.1869, 0.27], ["O", 0.1127, 0.2971, 0.2255], ["O", 0.2933, 0.1377, 0.3798], ["O", 0.7109, 0.8414, 0.8878], ["O", 0.6878, 0.7064, 0.682], ["O", 0.3614, 0.1331, 0.6276], ["Hf", 0.3136, 0.8431, 0.3281], ["Ge", 0.2598, 0.461, 0.9697], ["O", 0.9008, 0.1557, 0.232], ["O", 0.0894, 0.4974, 0.6042], ["O", 0.1256, 0.0482, 0.2018], ["O", 0.2453, 0.6175, 0.7337], ["O", 0.8747, 0.2374, 0.8785], ["O", 0.8813, 0.4253, 0.4792], ["Ge", 0.0352, 0.6164, 0.3001], ["Hf", 0.584, 0.193, 0.4104], ["O", 0.3858, 0.4924, 0.9099], ["O", 0.3328, 0.9243, 0.5009], ["O", 0.315, 0.7357, 0.968], ["O", 0.5422, 0.6281, 0.5139], ["O", 0.347, 0.5056, 0.5657], ["O", 0.9658, 0.7482, 0.3021], ["Hf", 0.9944, 0.5412, 0.902], ["O", 0.2191, 0.0282, 0.9544], ["O", 0.1364, 0.8371, 0.8543], ["Hf", 0.0276, 0.2694, 0.9164], ["O", 0.038, 0.4047, 0.8093], ["Hf", 0.2139, 0.6163, 0.5518], ["O", 0.5389, 0.0553, 0.5009], ["O", 0.1828, 0.248, 0.5478], ["O", 0.9772, 0.2699, 0.615], ["O", 0.4301, 0.2931, 0.4746], ["O", 0.6308, 0.3385, 0.5], ["Hf", 0.8976, 0.8197, 0.449], ["Ge", 0.6712, 0.9642, 0.817], ["Hf", 0.4363, 0.9862, 0.6381], ["Ge", 0.5524, 0.7167, 0.6329], ["O", 0.7027, 0.0882, 0.8882], ["Ge", 0.0444, 0.1733, 0.2511], ["O", 0.4433, 0.6956, 0.7311], ["O", 0.9871, 0.9913, 0.8072], ["O", 0.3071, 0.9259, 0.7448], ["O", 0.5048, 0.7972, 0.35], ["O", 0.9919, 0.8915, 0.076], ["Ge", 0.6692, 0.4437, 0.7639], ["O", 0.9144, 0.9565, 0.331], ["Hf", 0.5031, 0.4484, 0.5067], ["O", 0.7727, 0.4347, 0.659], ["O", 0.1031, 0.6243, 0.1652]]}, "structure_after_r2scan": {"lattice_angstrom": [[11.791, 0.141, -0.095], [0.141, 12.096, 0.071], [-0.095, 0.071, 11.822]], "sites_fractional": [["O", 0.531, 0.8527, 0.5686], ["O", 0.2047, 0.8274, 0.1938], ["O", 0.9053, 0.581, 0.7588], ["O", 0.8765, 0.1224, 0.4926], ["O", 0.0665, 0.1464, 0.3806], ["O", 0.3195, 0.1394, 0.136], ["O", 0.9129, 0.7909, 0.7482], ["Hf", 0.2747, 0.7634, 0.8055], ["Hf", 0.2572, 0.6791, 0.1129], ["O", 0.7526, 0.2052, 0.6718], ["Hf", 0.3762, 0.508, 0.7476], ["O", 0.6837, 0.0421, 0.3479], ["O", 0.3288, 0.7027, 0.4503], ["Hf", 0.9142, 0.5297, 0.589], ["Hf", 0.0931, 0.4439, 0.1482], ["O", 0.1891, 0.3405, 0.9975], ["Ge", 0.7513, 0.2115, 0.8171], ["O", 0.7593, 0.969, 0.6816], ["O", 0.9785, 0.4955, 0.2629], ["O", 0.1473, 0.8797, 0.3937], ["Ge", 0.826, 0.0969, 0.348], ["Ge", 0.1919, 0.0947, 0.0797], ["Hf", 0.7826, 0.6912, 0.8156], ["O", 0.3644, 0.6888, 0.2414], ["O", 0.5394, 0.4678, 0.6913], ["O", 0.2805, 0.3785, 0.7439], ["Hf", 0.0422, 0.8964, 0.2292], ["O", 0.1239, 0.6213, 0.4091], ["O", 0.9228, 0.6898, 0.9467], ["O", 0.6967, 0.5561, 0.857], ["Ge", 0.1849, 0.8987, 0.5376], ["O", 0.2689, 0.5011, 0.1255], ["O", 0.9784, 0.4255, 0.0215], ["O", 0.9548, 0.9121, 0.5525], ["Hf", 0.8052, 0.2955, 0.5367], ["O", 0.5445, 0.958, 0.7751], ["Ge", 0.322, 0.2006, 0.5151], ["O", 0.1357, 0.0162, 0.6143], ["O", 0.7475, 0.231, 0.3788], ["Ge", 0.8988, 0.9214, 0.686], ["O", 0.9014, 0.6695, 0.5075], ["O", 0.4783, 0.5107, 0.3559], ["O", 0.157, 0.5647, 0.9502], ["Hf", 0.9666, 0.8465, 0.9164], ["Hf", 0.1308, 0.3507, 0.6774], ["Ge", 0.4525, 0.6506, 0.3762], ["Ge", 0.3817, 0.1118, 0.2695], ["O", 0.1762, 0.7766, 0.6165], ["O", 0.0644, 0.1748, 0.0618], ["O", 0.1203, 0.1842, 0.7972], ["Hf", 0.0394, 0.1435, 0.5357], ["O", 0.4195, 0.9696, 0.2886], ["Hf", 0.5828, 0.919, 0.413], ["Hf", 0.1573, 0.0155, 0.7981], ["O", 0.6612, 0.3258, 0.8478], ["O", 0.7209, 0.8311, 0.434], ["O", 0.5003, 0.1921, 0.2775], ["O", 0.106, 0.304, 0.2295], ["O", 0.2947, 0.1357, 0.3859], ["O", 0.7594, 0.8556, 0.8894], ["O", 0.6809, 0.7164, 0.686], ["O", 0.3589, 0.127, 0.6378], ["Hf", 0.3166, 0.8395, 0.3311], ["Ge", 0.2681, 0.4577, 0.9813], ["O", 0.8938, 0.1556, 0.2263], ["O", 0.0885, 0.4986, 0.6017], ["O", 0.126, 0.0448, 0.2069], ["O", 0.2387, 0.6146, 0.7378], ["O", 0.8814, 0.2347, 0.8829], ["O", 0.8796, 0.4256, 0.4728], ["Ge", 0.0299, 0.6226, 0.297], ["Hf", 0.587, 0.1936, 0.4192], ["O", 0.3914, 0.4884, 0.9157], ["O", 0.3279, 0.9218, 0.5064], ["O", 0.3127, 0.7334, 0.9649], ["O", 0.5416, 0.6242, 0.5155], ["O", 0.3438, 0.5069, 0.5685], ["O", 0.9595, 0.7534, 0.2919], ["Hf", 0.9988, 0.541, 0.9011], ["O", 0.2105, 0.0236, 0.9581], ["O", 0.1257, 0.8411, 0.8552], ["Hf", 0.0348, 0.2714, 0.9195], ["O", 0.0409, 0.4039, 0.8108], ["Hf", 0.2117, 0.6188, 0.5532], ["O", 0.5313, 0.0573, 0.5063], ["O", 0.1866, 0.2509, 0.5487], ["O", 0.9798, 0.2766, 0.613], ["O", 0.4309, 0.2909, 0.4851], ["O", 0.632, 0.3397, 0.5033], ["Hf", 0.8807, 0.8167, 0.4356], ["Ge", 0.6863, 0.9652, 0.8127], ["Hf", 0.436, 0.9802, 0.6445], ["Ge", 0.5455, 0.719, 0.6285], ["O", 0.7048, 0.0898, 0.8828], ["Ge", 0.0392, 0.178, 0.2374], ["O", 0.435, 0.697, 0.7249], ["O", 0.9782, 0.9911, 0.7954], ["O", 0.3039, 0.9251, 0.7495], ["O", 0.5011, 0.7871, 0.3498], ["O", 0.9895, 0.8949, 0.0725], ["Ge", 0.674, 0.4459, 0.7663], ["O", 0.9088, 0.959, 0.3257], ["Hf", 0.501, 0.4459, 0.5117], ["O", 0.7746, 0.4367, 0.658], ["O", 0.1015, 0.6299, 0.1641]]}, "run_times": ["r²SCAN and HSE06 on the channel's crystal in our DFT code (8 atoms): 8 s on 16 vCPUs (Intel Xeon).", "melt, quench and vibrations of the glass with PET-MAD, 6 runs (105 atoms): 2,201 to 2,334 s each on 4 vCPUs (AMD EPYC).", "r²SCAN relaxation of the glass in our DFT code, 6 runs (105 atoms): 218 to 777 s each on 16 vCPUs (AMD EPYC, Intel Xeon).", "levels of the glass in our DFT code, once with HSE06 and twice with dielectric-dependent PBE0, 6 runs (105 atoms): 454 to 1,635 s each on 16 vCPUs (AMD EPYC, Intel Xeon).", "melt and quench of the insulator on the channel with PET-MAD, 10 runs (279 atoms): 1,330 to 20,921 s each on 16 vCPUs (AMD EPYC).", "r²SCAN relaxation of the stack in our DFT code, 10 runs (375 atoms): 250 to 1,006 s each on 16 vCPUs (AMD EPYC, Intel Xeon)."]}